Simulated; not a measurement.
{"formula": "Fr2TlFeO4", "space_group": "I-4", "property": "Mössbauer parameters", "of": {"nucleus": "57Fe"}, "method": {"name": "r²SCAN", "program": "dft"}, "notes": ["The parameters are for atoms at rest. Velocities are for the γ ray of 14.41 keV. They are calculated without the U, on the structure and in the magnetic order that r²SCAN+U gave. The splitting has the sign of eQVzz, for the excited level's tabulated quadrupole moment Q of +160 mb (Stone, IAEA, INDC(NDS)-0833, 2021).", "The isomer shift is against α-iron, at room temperature, from the density at the nucleus by a straight line that is fitted to the measured shifts of 37 sites. It puts iron(III) oxides about 0.1 mm/s too high, and high-spin iron(II) salts as much too low. A negative field opposes the moment. The field isn't given as a value for a crystal with a gap, or with O, S, F, Cl or Br, since in high-spin iron(III) salts the functional gives only about 55% of the measured one, and in high-spin iron(II) salts the orbital and dipolar parts, which are left out, can cancel most of it.", "Spin–orbit coupling is left out, which can move the gradients at and beside Tl. In our tests it moved some heavy elements' by next to nothing, and Bi's in Bi₂Se₃ by over half.", "The gradients are those of the magnetic state, whose order, uneven filling of the orbitals or slight distortion can give a site a gradient or an asymmetry that the structure's symmetry forbids.", "The remaining notes are on the crystal's structure and ground state.", "Nearly all the compounds of Fr from which the hull is built are copies of like elements' compounds, so a missing competing phase is likelier than usual.", "In our tests on oxides, the gap in r²SCAN with a U missed measured ones by 0.5 eV on average, and was about as often too wide as too narrow.", "r²SCAN+U can choose the wrong magnetic order, or give one to a crystal that really has none."], "structure": {"cell": {"a": 6.358, "c": 8.384}, "sites": [["Fr", "2a", 0, 0, 0], ["Fr", "2c", 0, 0.5, 0.25], ["Tl", "2b", 0, 0, 0.5], ["Fe", "2d", 0, 0.5, 0.75], ["O", "8g", 0.1063, 0.2729, 0.6305]], "relaxed_in": "r²SCAN+U (U = 2.5 eV on Fe)", "starting_structure": "a guess, made by putting other elements into another crystal's structure, with its cell estimated from like compounds, by learned potentials and a fit to DFT's volumes"}, "values": {"sites": {"Fe": {"isomer_shift_mm_per_s": 0.29, "quadrupole_splitting_mm_per_s": 0.32, "Vzz_1e21_V_per_m2": 1.93, "asymmetry": 0, "Vzz_axis": "along c", "contact_hyperfine_field_T": null, "spin_moment_in_atomic_sphere_μB": 3.6}}}, "ground_state": {"method": "r²SCAN+U", "program": "dft", "energy_above_hull_meV_per_atom": 32, "magnetic_order": "antiferromagnetic"}, "notes_on_the_results": {"notes": ["At Fe the calculation gives a contact hyperfine field of −23.1 T.", "By Löwdin's projections, Fe's d orbitals hold 5.96 electrons, and dxy + dx²−y² − (dxz + dyz)/2 − dz² is 0.00, with z along the axis of Vzz. These counts move charge from anions to cations, so they compare only between sites with like neighbours, and to about 0.03 electron. A positive imbalance makes Vzz more positive, but uneven p orbitals, which aren't counted, often outweigh it."]}, "run_times": {"this_property": ["r²SCAN single point (16 atoms, 36 k-points, spin-polarised): 17 s on 4 vCPUs (AMD EPYC).", "r²SCAN single point, 2 runs (16 atoms, 108 k-points, spin-polarised): 11 to 16 s each on 16 vCPUs (AMD EPYC).", "r²SCAN single point with electric field gradients (16 atoms, 108 k-points, spin-polarised): 10 s on 16 vCPUs (AMD EPYC).", "Together these used 11 vCPU-minutes."]}}